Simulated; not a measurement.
{"series": "Capture at the (0/-1) level of defects on a site of In in bixbyite In₂O₃", "what_changes": "the atom that is put in", "about": "These values are gathered from the members' own records, and the series may have further members that aren't given here. A pair of members is compared in the methods that have both. The methods disagree on it if two put it in opposite orders, each by more than any stated margin, and it's otherwise too close to tell if one is within that margin. Signs are counted likewise. A percentage is null where the mean size is within the margin. Agreement between methods doesn't show that they're right.", "quantities": [{"quantity": "the level above the valence band, in eV", "methods_and_checks": ["DFT, in supercells of 120 to 224 sites, with the screened hybrid HSE06, r²SCAN with 1/ε∞ of exact exchange (DD-r²SCAN), the middle-range hybrid HISS and plain r²SCAN. Each has its own band edges and its own curves, along the line between the two charges' minima. A small v is a vacancy. HSE06's levels passed their lab check, missing 55 measured ones, mostly in Si, Ge and GaN, by 0.13 eV on average (10% of the gap), while HISS's and r²SCAN's failed it. HSE06's differences within a host missed by 0.14 eV, nearly their own mean size, its only three in oxides were about 0.4 eV too shallow, and no gate oxide or silicon nitride was checked."], "members": [{"member": "v_In", "note": "It lies on site 2 of In's 2 kinds (6 O at a mean 2.19 Å in the crystal). -1 is never the stable charge. Its own record has further notes.", "HSE06": 2.13, "DD-r²SCAN": 2.59, "HISS": 2.62, "r²SCAN": 1.31}, {"member": "Be_In", "note": "It lies on site 2 of In's 2 kinds (6 O at a mean 2.19 Å in the crystal). Its own record has further notes. The search for starts, in HSE06 or r²SCAN, met a state well under its own lowest Be_In(0), at this charge or another, in which the host had rearranged further or another defect had formed. That state wasn't taken as a start.", "HSE06": 1.14, "DD-r²SCAN": 1.72, "HISS": 1.66, "r²SCAN": 0.52}, {"member": "Mg_In", "note": "It lies on site 2 of In's 2 kinds (6 O at a mean 2.19 Å in the crystal). Its own record has further notes. The search for starts, in HSE06 or r²SCAN, met a state well under its own lowest Mg_In(0), at this charge or another, in which the host had rearranged further or another defect had formed. That state wasn't taken as a start.", "HSE06": 0.8, "DD-r²SCAN": 1.31, "HISS": 1.26, "r²SCAN": 0.28}, {"member": "Ca_In", "note": "It lies on site 1 of In's 2 kinds (6 O at a mean 2.18 Å in the crystal). Its own record has further notes. The search for starts, in HSE06 or r²SCAN, met a state well under its own lowest Ca_In(0), at this charge or another, in which the host had rearranged further or another defect had formed. That state wasn't taken as a start.", "HSE06": 0.62, "DD-r²SCAN": 1.15, "HISS": 1.1}, {"member": "Co_In", "note": "It lies on site 1 of In's 2 kinds (6 O at a mean 2.18 Å in the crystal). Its own record has further notes. It's outside the gap in r²SCAN.", "HSE06": 2.05, "DD-r²SCAN": 2.46, "HISS": 2.18, "r²SCAN": 1.72}, {"member": "Ni_In", "note": "It lies on site 1 of In's 2 kinds (6 O at a mean 2.18 Å in the crystal).", "HSE06": 1.43, "DD-r²SCAN": 1.6, "HISS": 1.52, "r²SCAN": 1.3}, {"member": "Ag_In", "note": "It lies on site 2 of In's 2 kinds (6 O at a mean 2.19 Å in the crystal).", "HSE06": 1.91, "DD-r²SCAN": 2.23, "HISS": 2.15, "r²SCAN": 1.46}, {"member": "Cd_In", "note": "It lies on site 2 of In's 2 kinds (6 O at a mean 2.19 Å in the crystal).", "HSE06": 0.88, "DD-r²SCAN": 1.25, "HISS": 1.04, "r²SCAN": 0.57}, {"member": "Hg_In", "note": "It lies on site 2 of In's 2 kinds (6 O at a mean 2.19 Å in the crystal).", "HSE06": 1.54, "DD-r²SCAN": 1.96, "HISS": 1.86, "r²SCAN": 1.1}], "agreement": {"margin": 0.03, "all methods": {"on_each_member's_sign": {"agree": 9, "disagree": 0}, "on_each_pair's_order": {"agree": 27, "disagree": 7, "too_close_to_tell": 2}}, "DD-r²SCAN against HSE06": {"on_each_member's_sign": {"agree": 9, "disagree": 0}, "on_each_pair's_order": {"agree": 34, "disagree": 2}, "mean_difference": 0.419, "mean_absolute_difference_as_percent_of_the_mean_size": 30.2, "mean_absolute_difference_in_changes_between_members_as_percent_of_their_mean_size": 21.2}, "HISS against HSE06": {"on_each_member's_sign": {"agree": 9, "disagree": 0}, "on_each_pair's_order": {"agree": 32, "disagree": 3, "too_close_to_tell": 1}, "mean_difference": 0.321, "mean_absolute_difference_as_percent_of_the_mean_size": 23.1, "mean_absolute_difference_in_changes_between_members_as_percent_of_their_mean_size": 29.9}, "r²SCAN against HSE06": {"on_each_member's_sign": {"agree": 8, "disagree": 0}, "on_each_pair's_order": {"agree": 23, "disagree": 4, "too_close_to_tell": 1}, "mean_difference": -0.452, "mean_absolute_difference_as_percent_of_the_mean_size": 30.5, "mean_absolute_difference_in_changes_between_members_as_percent_of_their_mean_size": 39.6}}}, {"quantity": "the mean of the two charges' relaxation energies, in eV", "methods_and_checks": ["DFT, in supercells of 120 to 224 sites, with the screened hybrid HSE06, r²SCAN with 1/ε∞ of exact exchange (DD-r²SCAN), the middle-range hybrid HISS and plain r²SCAN. Each has its own band edges and its own curves, along the line between the two charges' minima. A small v is a vacancy. These missed their lab check: 20 in HSE06, mostly in GaN, were too large by 0.17 eV on average (53% of their mean), as an offset and not a factor, though changes within a host were good to 28%."], "members": [{"member": "v_In", "note": "It lies on site 2 of In's 2 kinds (6 O at a mean 2.19 Å in the crystal). -1 is never the stable charge. Its own record has further notes.", "HSE06": 1.43, "DD-r²SCAN": 1.52, "HISS": 1.61, "r²SCAN": 1.08}, {"member": "Be_In", "note": "It lies on site 2 of In's 2 kinds (6 O at a mean 2.19 Å in the crystal). Its own record has further notes. r²SCAN's rests on an extended curve.", "HSE06": 1.03, "DD-r²SCAN": 1.16, "HISS": 1.26, "r²SCAN": 0.69}, {"member": "Mg_In", "note": "It lies on site 2 of In's 2 kinds (6 O at a mean 2.19 Å in the crystal). Its own record has further notes. HSE06's, DD-r²SCAN's and r²SCAN's rest on an extended curve.", "HSE06": 1.12, "DD-r²SCAN": 1.24, "HISS": 1.36}, {"member": "Ca_In", "note": "It lies on site 1 of In's 2 kinds (6 O at a mean 2.18 Å in the crystal). Its own record has further notes. HSE06's, DD-r²SCAN's and HISS's rest on an extended curve.", "HSE06": 1.04, "DD-r²SCAN": 1.17, "HISS": 1.32}, {"member": "Co_In", "note": "It lies on site 1 of In's 2 kinds (6 O at a mean 2.18 Å in the crystal). Its own record has further notes. r²SCAN's rests on an extended curve.", "HSE06": 0.86, "DD-r²SCAN": 0.94, "HISS": 1.01, "r²SCAN": 0.65}, {"member": "Ni_In", "note": "It lies on site 1 of In's 2 kinds (6 O at a mean 2.18 Å in the crystal).", "HSE06": 1.07, "DD-r²SCAN": 1.03, "HISS": 1.22, "r²SCAN": 0.89}, {"member": "Ag_In", "note": "It lies on site 2 of In's 2 kinds (6 O at a mean 2.19 Å in the crystal).", "HSE06": 1.02, "DD-r²SCAN": 1.06, "HISS": 1.19, "r²SCAN": 0.82}, {"member": "Cd_In", "note": "It lies on site 2 of In's 2 kinds (6 O at a mean 2.19 Å in the crystal). r²SCAN's rests on an extended curve.", "HSE06": 0.59, "DD-r²SCAN": 0.63, "HISS": 0.7, "r²SCAN": 0.48}, {"member": "Hg_In", "note": "It lies on site 2 of In's 2 kinds (6 O at a mean 2.19 Å in the crystal).", "HSE06": 0.83, "DD-r²SCAN": 0.88, "HISS": 0.98, "r²SCAN": 0.7}]}, {"quantity": "the classical barrier to capturing an electron, in eV, where the level is in the gap and the curves give one under 2.5", "methods_and_checks": ["DFT, in supercells of 120 to 224 sites, with the screened hybrid HSE06, r²SCAN with 1/ε∞ of exact exchange (DD-r²SCAN), the middle-range hybrid HISS and plain r²SCAN. Each has its own band edges and its own curves, along the line between the two charges' minima. A small v is a vacancy. These missed their lab check: half of 16 in HSE06 were 0.12 to 2.3 eV where the measured activation energy is under 0.09, so a high one doesn't show that the real capture is slow."], "members": [{"member": "v_In", "note": "It lies on site 2 of In's 2 kinds (6 O at a mean 2.19 Å in the crystal). -1 is never the stable charge. Its own record has further notes.", "DD-r²SCAN": 0.06, "HISS": 0.08}, {"member": "Be_In", "note": "It lies on site 2 of In's 2 kinds (6 O at a mean 2.19 Å in the crystal). Its own record has further notes.", "HSE06": 0.02, "DD-r²SCAN": 0.07, "HISS": 0.06, "r²SCAN": 0.01}, {"member": "Mg_In", "note": "It lies on site 2 of In's 2 kinds (6 O at a mean 2.19 Å in the crystal). Its own record has further notes.", "HSE06": 0.02, "DD-r²SCAN": 0.09, "HISS": 0.08, "r²SCAN": 0.04}, {"member": "Ca_In", "note": "It lies on site 1 of In's 2 kinds (6 O at a mean 2.18 Å in the crystal). Its own record has further notes."}, {"member": "Co_In", "note": "It lies on site 1 of In's 2 kinds (6 O at a mean 2.18 Å in the crystal). Its own record has further notes.", "HSE06": 0.03, "DD-r²SCAN": 0.0, "HISS": 0.03}, {"member": "Ni_In", "note": "It lies on site 1 of In's 2 kinds (6 O at a mean 2.18 Å in the crystal).", "HSE06": 0.0, "HISS": 0.07, "r²SCAN": 0.09}, {"member": "Ag_In", "note": "It lies on site 2 of In's 2 kinds (6 O at a mean 2.19 Å in the crystal).", "HSE06": 0.03, "DD-r²SCAN": 0.01, "HISS": 0.0}, {"member": "Cd_In", "note": "It lies on site 2 of In's 2 kinds (6 O at a mean 2.19 Å in the crystal)."}, {"member": "Hg_In", "note": "It lies on site 2 of In's 2 kinds (6 O at a mean 2.19 Å in the crystal).", "HSE06": 0.01, "DD-r²SCAN": 0.09, "HISS": 0.08, "r²SCAN": 0.01}]}, {"quantity": "the classical barrier to capturing a hole, in eV, where the level is in the gap and the curves give one under 2.5", "methods_and_checks": ["DFT, in supercells of 120 to 224 sites, with the screened hybrid HSE06, r²SCAN with 1/ε∞ of exact exchange (DD-r²SCAN), the middle-range hybrid HISS and plain r²SCAN. Each has its own band edges and its own curves, along the line between the two charges' minima. A small v is a vacancy. These missed their lab check: half of 16 in HSE06 were 0.12 to 2.3 eV where the measured activation energy is under 0.09, so a high one doesn't show that the real capture is slow."], "members": [{"member": "v_In", "note": "It lies on site 2 of In's 2 kinds (6 O at a mean 2.19 Å in the crystal). -1 is never the stable charge. Its own record has further notes. HSE06's, DD-r²SCAN's and r²SCAN's rest on an extended curve.", "r²SCAN": 0.08}, {"member": "Be_In", "note": "It lies on site 2 of In's 2 kinds (6 O at a mean 2.19 Å in the crystal). Its own record has further notes. HSE06's, DD-r²SCAN's, HISS's and r²SCAN's rest on an extended curve.", "HSE06": 0.01, "HISS": 0.05, "r²SCAN": 0.0}, {"member": "Mg_In", "note": "It lies on site 2 of In's 2 kinds (6 O at a mean 2.19 Å in the crystal). Its own record has further notes. HSE06's, DD-r²SCAN's, HISS's and r²SCAN's rest on an extended curve.", "HSE06": 0.0, "DD-r²SCAN": 0.03, "HISS": 0.0, "r²SCAN": 0.02}, {"member": "Ca_In", "note": "It lies on site 1 of In's 2 kinds (6 O at a mean 2.18 Å in the crystal). Its own record has further notes. HSE06's, DD-r²SCAN's and HISS's rest on an extended curve.", "HSE06": 0.02, "DD-r²SCAN": 0.01, "HISS": 0.0}, {"member": "Co_In", "note": "It lies on site 1 of In's 2 kinds (6 O at a mean 2.18 Å in the crystal). Its own record has further notes. HSE06's, DD-r²SCAN's and HISS's rest on an extended curve."}, {"member": "Ni_In", "note": "It lies on site 1 of In's 2 kinds (6 O at a mean 2.18 Å in the crystal). HSE06's, DD-r²SCAN's, HISS's and r²SCAN's rest on an extended curve.", "HSE06": 0.09, "HISS": 0.09}, {"member": "Ag_In", "note": "It lies on site 2 of In's 2 kinds (6 O at a mean 2.19 Å in the crystal)."}, {"member": "Cd_In", "note": "It lies on site 2 of In's 2 kinds (6 O at a mean 2.19 Å in the crystal). HSE06's, DD-r²SCAN's, HISS's and r²SCAN's rest on an extended curve.", "HSE06": 0.06, "HISS": 0.07, "r²SCAN": 0.01}, {"member": "Hg_In", "note": "It lies on site 2 of In's 2 kinds (6 O at a mean 2.19 Å in the crystal). HSE06's, DD-r²SCAN's, HISS's and r²SCAN's rest on an extended curve."}]}]}